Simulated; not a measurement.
{"formula": "Mn2Al3", "space_group": "P4_132", "property": "surface energy and work function", "of": {"face": "(1 0 0)", "terminations": ["half a plane of Al, with Mn at 0.12 Å beneath it as cut", "half a plane of Al, with Al at 0.64 Å beneath it as cut"]}, "method": {"name": "r²SCAN on a slab", "program": "dft", "known_error": "In our r²SCAN tests on four faces of Fe and Ni, work functions were 0.25 to 1.0 eV too low, and Fe's mean surface energy matched measurement; other magnets' are untested."}, "notes": ["The slab was started in the crystal's magnetic order, and no other was tried at the face.", "The surface stress is rough: in our test on one face of a metal, it went from 0.8 to 1.9 N/m with the mesh and the thickness.", "The moments are sizes, for each element's outermost atoms, however deep those lie. Each is within a sphere whose radius is about 0.4 of its atom's shortest bond, so a change in that bond at the face changes the value by that alone.", "The cut leaves half of one plane on each side, and a face that ends in a whole plane can have very different values.", "The slab's two sides differ, so its energy and stress are their means, and any pair of numbers is in the order of the terminations.", "The slab is bare and stoichiometric. A learned potential (PET-OMat) chose its cut and starting positions, from which r²SCAN relaxed it, with its middle held. A reconstruction may have been missed, and no other thickness was tried.", "The remaining notes are on the crystal's structure and ground state.", "r²SCAN can give a metal moments that are too large, or that the real one lacks, and can choose the wrong order."], "caution": "The crystal's structure or ground state is in some doubt; see the notes after the results.", "structure": {"cell": {"a": 6.538}, "sites": [["Mn", "8c", 0.0638, 0.0638, 0.0638], ["Al", "12d", 0.125, 0.2011, 0.4511]], "relaxed_in": "r²SCAN", "starting_structure": "a calculated one from the Materials Project", "slab": {"atoms": 80, "thickness_A": 13.1, "surface_cell": {"a": 9.16, "b": 9.31, "gamma": 90.0}}}, "values": {"mean_surface_energy_J_per_m2": 1.6, "work_function_eV": [4.19, 4.31], "mean_tensile_surface_stress_averaged_over_directions_N_per_m": 1.2, "outer_atoms_move_out_from_slab_middle_A": [{"Al": -0.02}, {"Al": -0.02}], "moment_within_spheres_of_topmost_atoms_μB": [{"Mn": 3.83}, {"Mn": 3.75}], "their_moment_within_spheres_in_the_crystal_μB": [{"Mn": 2.6}, {"Mn": 2.67}]}, "ground_state": {"method": "r²SCAN", "program": "dft", "energy_above_hull_meV_per_atom": 92, "magnetic_order": "antiferromagnetic"}, "notes_on_the_results": {"notes": ["The cut breaks 35.2 Mn–Al (2.65 to 2.81 Å), 18.8 Al–Al (2.72 to 2.83 Å) and 4.7 Mn–Mn (2.41 to 2.48 Å) bonds per nm², for the two new faces together.", "Another cut of this face gives 1.53 J/m², as the mean of its two sides.", "The remaining notes are on the crystal's structure and ground state.", "In its magnetic order, a distortion strains the crystal by up to 0.9% and shifts atoms by up to 0.04 Å, which is averaged out in the structure that is given."]}, "run_times": {"this_property": ["The learned potential PET-OMat, first guess at the structure, which DFT may not use (40 atoms): 10 s on 4 vCPUs (AMD EPYC).", "The learned potential PET-OMat, screening and relaxations of candidate slabs, 5 runs: from 8 s (at most 96 atoms) to 2.2 min (at most 179 atoms, 4 faces) on 16 vCPUs (Intel Xeon), summing to 5.6 min.", "r²SCAN relaxation in a fixed cell, 5 runs (spin-polarised, cell with vacuum): from 39 min (80 atoms, 16 k-points, 6 steps) to 4.3 h (120 atoms, 12 k-points, 7 steps) on 16 vCPUs, summing to 10 h.", "r²SCAN relaxation in a fixed cell (120 atoms, 12 k-points, spin-polarised, cell with vacuum, 6 steps): 64 min on 32 vCPUs (AMD EPYC).", "r²SCAN single point, 5 runs (spin-polarised, cell with vacuum): from 16 min (80 atoms, 36 k-points) to 84 min (120 atoms, 24 k-points) on 32 vCPUs (AMD EPYC), summing to 3.0 h.", "r²SCAN single point, 4 runs (spin-polarised): from 3.1 min (40 atoms, 360 k-points) to 60 min (80 atoms, 54 k-points, cell with vacuum) on 16 vCPUs (AMD EPYC), summing to 76 min.", "Together these used 317 vCPU-hours.", "These runs were for 6 cuts of its faces together."]}}